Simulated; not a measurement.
{"formula": "La4ZnN2", "space_group": "Cmcm", "property": "Bader charges", "method": {"name": "r²SCAN, with Bader's analysis of the density", "program": "our DFT code", "known_error": "In our tests on over 100 crystals, our DFT code's and VASP's mean charges of an element differed by 0.01 e in the median, and by about 0.3 e at most, in perchlorates, where our DFT code's match a calculation with all the electrons."}, "notes": ["Sites are numbered by element in the order of the structure's list, and are given only where an element's atoms differ by 0.05 e or more.", "A Bader charge is not an oxidation state: in a salt it's usually smaller, and in an alloy it also counts how the atoms share the space.", "Our own script averages the atoms' charges, and gives any maximum of the density on a bond between two like atoms of a non-metal or metalloid to those atoms.", "Electrons between the atoms, as in an electride, count as an atom's unless the density has a maximum there.", "The remaining notes are on the crystal's structure and ground state.", "r²SCAN can give a metal moments that are too large, or that the real one lacks, and can choose the wrong order."], "caution": "The crystal's structure or ground state is in some doubt; see the notes after the results.", "values": {"mean_charges_e": {"La": 1.3, "Zn": -1.56, "N": -1.82}, "charges_of_unlike_sites_e": {"La1": 1.55, "La2": 0.85, "La3": 1.41}, "mean_basin_volumes_Å3": {"La": 24.9, "Zn": 32.5, "N": 17.1}}, "structure": {"cell": {"a": 3.768, "b": 12.793, "c": 13.814}, "sites": [["La", "4a", 0, 0, 0], ["La", "4c", 0, 0.4278, 0.25], ["La", "8f", 0, 0.2597, 0.6068], ["Zn", "4c", 0, 0.1109, 0.25], ["N", "8f", 0, 0.3601, 0.0517]], "relaxed_in": "r²SCAN", "starting_structure": "a calculated one from the Alexandria database"}, "ground_state": {"method": "r²SCAN", "program": "our DFT code", "energy_above_hull_meV_per_atom": 98, "magnetic_order": "ferromagnetic", "kind_of_order_is_decided_in_this_method": false}, "notes_on_the_results": {"notes": ["The remaining notes are on the crystal's structure and ground state.", "The magnetic order is undecided, since a rougher run with opposed spins, which are slight within the atomic spheres, ended near or below parallel spins and wasn't followed up."]}, "run_times": {"this_property": ["Our DFT code, r²SCAN single point with Bader charges, 2 runs (14 atoms, 324 k-points, spin-polarised): 59 to 84 s each on 16 vCPUs (AMD EPYC)."]}}